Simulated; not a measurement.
{"formula": "Cs3K2IrO6", "space_group": "C2/m", "property": "relaxed structure and formation energy", "method": {"name": "r²SCAN", "program": "Our DFT code, and our DFT code for spin–orbit coupling, in r²SCAN's locally collinear form", "known_error": "On oxides and halides in our tests, it missed measured formation enthalpies by 0.07 eV per atom and volumes by 1% on average. Its competing phases and elements may have used any of our builds. Put on one zero, their energies agreed within 0.13 meV per atom in nine of ten, but about one magnetic run in fifty ended in another state."}, "notes": ["A learned potential took the relaxation's first steps, and DFT finished it. No distortion of lower symmetry was looked for, except any that an order of spins or orbitals brings, so the crystal may be unstable against one.", "The hull is built from a list of measured and predicted phases of these elements, in the same method. Most of those were relaxed by a learned potential and then loosely by DFT, which in a few left the potential's cell as it was.", "In our tests the cohesive energies of 22 transition metals missed by 0.4 eV per atom on average, and a compound carries its elements' errors in proportion.", "The states at the Fermi level are averaged over about 0.1 eV.", "A label such as Cs1 counts that element's sites, in the structure's order.", "The formation energy is relative to bcc Cs, bcc K, fcc Ir and O₂ molecules.", "Our list of phases has no other structure of this formula, so none was compared.", "Without a U, r²SCAN can turn an insulating oxide or halide with moments into a metal.", "The magnetic orders were compared without spin–orbit coupling, which is strong on Ir, and can change which is lowest.", "r²SCAN can give a metal moments that are too large, or that the real one lacks, and can choose the wrong order."], "caution": "Some of these results are doubtful; see the notes after them.", "values": {"formation_energy_eV_per_atom": -1.297, "energy_above_hull_meV_per_atom": 18, "cohesive_energy_eV_per_atom": 3.62, "band_gap_eV": 0.0, "states_at_fermi_level_per_eV_per_atom": 0.5, "unenhanced_sommerfeld_coefficient_mJ_per_K2_per_mol_of_atoms": 1.18, "density_g_per_cm3": 5.43, "volume_Å3_per_atom": 19.49, "magnetic_order": "ferromagnetic", "kind_of_order_is_decided_in_this_method": false, "net_moment_μB_per_formula_unit": 2.0, "formation_energy_with_spin_orbit_eV_per_atom": -1.307, "band_gap_with_spin_orbit_eV": 0.0, "states_at_fermi_level_with_spin_orbit_per_eV_per_atom": 0.32, "dimensions_of_bonding": 3, "is_polar": false, "nearest_neighbours_Å": {"Ir–O": 1.92, "K–O": 2.74, "Cs–O": 2.84}, "neighbours": {"Cs1": "6 O (4 at 2.84 and 2 at 3.44 Å)", "Cs2": "6 O (2 at 2.84, 2 at 2.87 and 2 at 3.44 Å)", "K": "6 O (2 at 2.74, 2 at 2.76 and 2 at 2.77 Å)", "Ir": "6 O (4 at 1.92 and 2 at 1.95 Å) [IrO₆ octahedron]", "O1": "1 Ir at 1.95 Å, 2 K at 2.77 Å and 3 Cs (2 at 2.84 and 1 at 3.44 Å)", "O2": "1 Ir at 1.92 Å, 2 K at 2.74 and 2.76 Å and 3 Cs (1 at 2.84, 1 at 2.87 and 1 at 3.44 Å)"}, "shortest_distances_of_other_pairs_Å": {"Cs–Cs": 3.72, "K–K": 3.75, "K–Ir": 3.77, "Cs–K": 3.82, "Cs–Ir": 3.84}, "lowest_mixture_of_other_formulas": [{"formula": "Cs3IrO4", "space_group": "I4/mmm", "share_of_atoms": 0.4, "formation_energy_eV_per_atom": -1.366, "structure_is_from": "Alexandria"}, {"formula": "K5IrO6", "space_group": "C2/m", "share_of_atoms": 0.4, "formation_energy_eV_per_atom": -1.35, "structure_is_from": "Alexandria"}, {"formula": "Cs2O2", "space_group": "Immm", "share_of_atoms": 0.2, "formation_energy_eV_per_atom": -1.144, "structure_is_from": "the Materials Project"}], "energy_above_that_mixture_meV_per_atom": 18}, "structure": {"cell": {"a": 6.543, "b": 11.291, "c": 6.698, "beta": 109.01}, "sites": [["Cs", "2a", 0, 0, 0], ["Cs", "4g", 0, 0.3295, 0], ["K", "4h", 0, 0.1662, 0.5], ["Ir", "2d", 0, 0.5, 0.5], ["O", "4i", 0.3188, 0, 0.6804], ["O", "8j", 0.1803, 0.3798, 0.6715]], "relaxed_in": "r²SCAN", "before_relaxation": {"source": "a calculated one from the Alexandria database", "space_group": "C2/m", "cell": {"a": 6.637, "b": 11.508, "c": 6.761, "beta": 108.64}, "sites": [["Cs", "2a", 0, 0, 0], ["Cs", "4g", 0, 0.3316, 0], ["K", "4h", 0, 0.1664, 0.5], ["Ir", "2d", 0, 0.5, 0.5], ["O", "4i", 0.3189, 0, 0.6812], ["O", "8j", 0.1798, 0.3799, 0.6726]]}}, "notes_on_the_results": {"notes": ["The values with spin–orbit coupling rest on a further run, with no atom moved and the spins started along c. All the others leave it out. In our tests on six compounds, our DFT code and VASP differed by 0.01 eV per atom on average in the coupling's effect on the formation energy. The states vary steeply with energy near the Fermi level, so their average can be far from the density at that level itself.", "The magnetic order is undecided, since the lowest states are too close to rank with confidence.", "Spin–orbit coupling's change in the states at the Fermi level is so large that it may come from a sharp peak in the density of states, and is then unreliable.", "The spins' common axis was held where it started, and another may be lower in energy.", "With spin–orbit coupling, Ir's spin density can point many ways within each atom, and r²SCAN has no unique form for that. The run with it takes the locally collinear form, which follows the spin's direction at each point. The gap and Ir's spin can depend strongly on that choice, and on the code. The projected form, which is our DFT code's default and takes only the spin along one axis, tends to give narrower gaps, and the multicollinear form wider ones. None is known to be the most accurate. We haven't tested this form's energies or densities of states against another code."]}, "run_times": {"relaxation_and_ground_state": ["The learned potential PET-MAD, first guess at the structure, which DFT may not use (12 atoms): 16 s on 4 vCPUs (Intel Xeon).", "Our DFT code, r²SCAN single point, 2 runs (12 atoms): 14 s (5×5×5 k-mesh, light settings) and 18 s (36 k-points, spin-polarised) on 4 vCPUs (Intel Xeon).", "Our DFT code, r²SCAN single point, 16 runs (spin-polarised): from 5 s (12 atoms, 5×5×5 k-mesh, light settings) to 62 s (24 atoms, 256 k-points) on 16 vCPUs, summing to 5.3 min.", "Our DFT code, r²SCAN relaxation, 4 runs (spin-polarised): from 12 s (24 atoms, 45 k-points, 5 steps) to 65 s (12 atoms, 8×8×8 k-mesh, 4 steps) on 16 vCPUs, summing to 2.5 min.", "Our DFT code, r²SCAN single point with band energies, 2 runs (12 atoms, 8×8×8 k-mesh, spin-polarised): 14 s (bands at 13 k-points) and 20 s (bands at 276 k-points) on 16 vCPUs (AMD EPYC).", "Our DFT code, r²SCAN single point (12 atoms, 84 k-points, with the density of states on a finer mesh, spin-polarised): 6.0 min on 4 vCPUs (Intel Xeon).", "Our DFT code, r²SCAN+SOC single point (12 atoms, 84 k-points, with the density of states on a finer mesh): 16 min on 4 vCPUs (Intel Xeon).", "Together these used 3.7 vCPU-hours."]}}